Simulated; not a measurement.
{"material": "amorphous SiO₂/largely crystalline HfO₂ with an oxide layer of 75% Zr and 25% B", "family": "dipole layers between amorphous silica and largely crystalline hafnia", "design": {"dopant": "B", "codopant": "Zr", "share": 75}, "added_cations_1e14_per_cm2": {"B": 1.81, "Zr": 5.44}, "method": "Learned potentials made this structure. NEP89 quenched the two films, and PET-MAD relaxed them, and then, with every mass set to 25 u, melted the middle of the stack at 5000 K, held it at 3200 K for 4.5 ps, cooled it to 1400 K in 9 ps and then to 100 K, and relaxed it. r²SCAN at 500 eV (PAW, Γ point, dipole correction) then relaxed it for up to 12 steps, towards 0.12 eV/Å. Atoms tagged 0 stayed where the potentials put them, and those tagged 2 moved as one body. The undoped stacks' and crystalline oxides' values were calculated beforehand in the DFT code, with the same PAW files. A threshold shift is the vacuum step of a blank, which is the same stack with a layer of HfO₂, less this stack's.", "check_against_measurements": "This method missed its check: for six elements, differences between mean shifts were 0.32 V off, where 0.25 was allowed and predicting no change gives 0.44. That supports a large change's direction, and not its size. The other quantities are unchecked. No measured shift was compared for B. No measured shift was compared for Zr.", "limits": "There is no silicon channel, gate metal or fixed charge, and the layer was put at the interface by hand. The potentials have no explicit long-range electrostatics. PET-MAD's energies favour large dipoles more than r²SCAN's do, so it probably exaggerates differences between layers. The slab's free faces can set its gap. The melt's height is fixed by an assumed volume for each oxide, which the added thickness mostly repeats.", "note": "This is one small glass. Its step scatters from glass to glass by 0.6 to 1.2 V, depending on the layer, so only the mean of many is a prediction. A state's shares are as the DFT code divides it among the atoms, and another division would give other shares.", "zero_of_the_shifts": "The blank only adds HfO₂ to HfO₂, which should shift nothing, yet its vacuum step lies 0.26 ± 0.05 V from that of the stack with no layer, for an unknown cause. So the zero of these shifts is unsure by about that much, and those from the blank were mostly more negative than the measured ones. This layer's mean shift is negative from the blank and positive from the stack with no layer, so the calculation doesn't show which way it moves a threshold.", "threshold_shift_of_all_cells_V": {"mean": -0.106, "standard_error": 0.074, "cells": 128, "mean_from_the_stack_with_no_layer": 0.158}, "r2SCAN": {"vacuum_step_hafnia_less_silica_eV": -0.817, "slab_gap_eV": 4.344, "highest_filled_state_shares": {"O": 0.95, "Si": 0.0, "Hf": 0.05, "B": 0.0, "Zr": 0.0}, "lowest_empty_state_shares": {"O": 0.41, "Si": 0.0, "Hf": 0.53, "B": 0.0, "Zr": 0.05}, "threshold_shift_V": -0.732, "largest_force_left_eV_per_angstrom": 0.086, "dopants": {"B": {"effective_coordination_number": 2.74, "oxygen_bond_angstrom": 1.362, "share_of_its_oxygens_on_Si": 0.67, "share_of_its_oxygens_on_Hf": 0.0}, "Zr": {"effective_coordination_number": 4.64, "oxygen_bond_angstrom": 2.045, "share_of_its_oxygens_on_Si": 0.33, "share_of_its_oxygens_on_Hf": 0.54}}, "Si_O_Si_bridges": 41, "oxygens_on_one_Si": 14, "O_O_bonds": 0}, "structure_from_the_learned_potentials": {"cell_angstrom": [10.5, 10.5, 29.0], "elements": "O O Si O O O O O O O Si O O O Si Si O O Si Si O O Si Si O O Si O Si Si O Si Si Si Si Si O Si Si O Si O Si O O O O O Si O O O O O O Si O O O O O O O Si O O Si O O O O O Hf O O Hf O O O O O Hf Hf Hf O Hf O O O O Hf O O O Hf O O Hf Hf O O O O O O O Hf O O O Hf Hf Hf O O O O O O O O Hf O O O Hf Hf Hf O Hf O Hf O O Hf O O O O Hf Hf Hf O O O B O Zr Zr O Zr O O O O Zr O O O Zr O B O O O Zr O", "tags": "01011101001011010000100101111100011100000000010100001111011111011111100021121221221111222221221111221121121221112112212122112112122221121122122111111111111111111111111", "positions_angstrom": [[8.918, 8.432, 8.264], [1.315, 8.538, 12.326], [9.775, 1.052, 7.03], [7.771, 10.036, 10.059], [9.78, 8.369, 10.678], [5.523, 0.614, 10.94], [4.837, 8.443, 7.862], [5.39, 3.166, 15.061], [6.283, 1.078, 8.478], [0.777, 1.049, 6.443], [6.805, 8.69, 17.078], [5.702, 6.305, 5.433], [0.968, 10.491, 10.703], [4.951, 6.635, 9.865], [7.134, 6.383, 6.306], [1.631, 10.112, 12.145], [3.78, 4.45, 5.178], [2.109, 9.531, 5.318], [1.842, 8.138, 6.159], [5.511, 2.351, 7.832], [0.041, 8.199, 18.078], [2.535, 3.349, 7.132], [4.111, 5.93, 5.829], [7.91, 3.825, 10.257], [6.579, 3.515, 7.609], [1.617, 10.253, 16.347], [0.556, 1.234, 9.792], [3.006, 4.858, 12.177], [5.452, 1.552, 15.314], [8.451, 8.565, 9.802], [4.159, 5.885, 7.453], [8.142, 3.76, 7.331], [2.794, 3.078, 8.701], [9.964, 3.203, 11.99], [1.852, 5.044, 11.017], [0.194, 7.54, 11.715], [8.94, 2.442, 6.731], [2.239, 0.499, 6.016], [9.228, 8.556, 6.673], [8.087, 7.658, 5.904], [5.133, 6.892, 8.296], [8.111, 5.044, 6.306], [3.501, 2.99, 5.868], [4.367, 2.756, 8.901], [4.866, 2.257, 6.358], [10.404, 2.333, 10.733], [2.849, 6.98, 5.51], [6.63, 4.781, 10.437], [3.508, 9.333, 8.191], [3.264, 0.193, 7.297], [6.653, 6.576, 7.848], [2.259, 8.384, 7.728], [7.432, 7.394, 10.263], [1.05, 6.396, 10.859], [0.932, 4.065, 12.201], [4.444, 9.934, 11.186], [0.204, 7.961, 6.216], [2.26, 4.327, 9.646], [7.514, 2.254, 10.443], [5.218, 8.739, 11.929], [6.048, 6.584, 12.31], [3.234, 10.398, 12.135], [8.663, 4.085, 8.842], [6.817, 0.848, 10.003], [3.679, 9.609, 9.768], [8.944, 4.303, 11.411], [6.298, 6.326, 10.743], [1.915, 1.818, 9.156], [9.326, 2.39, 13.162], [9.102, 10.183, 6.421], [2.8, 1.732, 5.085], [9.939, 0.973, 8.65], [10.351, 7.968, 23.488], [5.234, 10.198, 20.293], [7.734, 5.752, 14.968], [6.85, 2.72, 23.491], [1.463, 5.286, 20.344], [1.603, 4.013, 23.862], [3.35, 1.245, 22.101], [6.403, 4.687, 17.851], [10.349, 9.219, 21.905], [3.35, 2.718, 23.488], [5.24, 1.004, 18.753], [10.359, 9.37, 19.794], [1.367, 7.865, 20.133], [10.114, 9.407, 16.442], [8.601, 1.574, 23.915], [3.35, 6.496, 22.103], [6.852, 6.495, 22.102], [8.599, 9.263, 23.863], [8.601, 5.382, 22.39], [8.671, 0.079, 20.203], [10.351, 6.497, 22.099], [1.599, 1.572, 23.913], [1.959, 1.061, 18.321], [8.797, 7.92, 19.99], [1.223, 2.874, 18.999], [0.423, 3.514, 17.065], [3.351, 7.969, 23.49], [5.1, 1.572, 23.914], [10.456, 0.35, 18.299], [9.095, 3.006, 17.929], [10.35, 1.246, 22.102], [6.853, 2.151, 19.37], [8.648, 0.463, 16.572], [5.101, 6.822, 23.915], [4.779, 6.227, 18.284], [6.85, 9.218, 21.906], [10.35, 3.97, 21.908], [3.224, 7.705, 17.93], [6.804, 8.603, 19.931], [8.512, 1.213, 18.398], [6.852, 7.968, 23.49], [4.919, 7.656, 19.972], [8.169, 8.401, 16.317], [5.096, 4.013, 23.863], [8.597, 4.015, 23.865], [3.194, 4.994, 18.175], [6.851, 1.246, 22.103], [3.689, 2.106, 19.245], [8.603, 6.822, 23.915], [5.1, 0.132, 22.39], [6.766, 1.041, 14.493], [3.578, 10.21, 18.209], [3.35, 3.969, 21.905], [2.814, 3.922, 19.725], [7.002, 4.146, 19.678], [1.599, 0.133, 22.387], [5.168, 4.97, 20.124], [5.1, 5.383, 22.39], [5.1, 9.263, 23.863], [8.599, 0.134, 22.39], [6.85, 3.968, 21.907], [6.578, 7.456, 18.139], [3.184, 8.748, 19.795], [1.598, 9.263, 23.861], [5.75, 1.403, 16.914], [8.618, 5.235, 20.191], [3.351, 9.217, 21.905], [10.351, 2.719, 23.491], [10.347, 6.38, 19.623], [1.6, 5.383, 22.39], [1.599, 6.822, 23.915], [10.482, 2.105, 15.527], [6.929, 9.887, 18.288], [6.113, 7.951, 12.627], [1.726, 10.424, 20.164], [1.932, 1.498, 14.925], [6.216, 4.82, 15.819], [9.78, 6.885, 12.846], [8.626, 7.43, 14.391], [5.515, 8.98, 16.202], [1.163, 4.83, 15.704], [9.468, 9.719, 14.464], [10.443, 7.542, 15.569], [1.425, 6.562, 16.476], [7.061, 8.37, 13.467], [3.991, 0.715, 15.134], [4.897, 6.114, 16.258], [8.775, 1.049, 14.577], [2.174, 2.355, 16.787], [2.258, 3.959, 12.913], [2.658, 7.742, 15.347], [0.192, 5.455, 17.945], [2.536, 3.081, 13.815], [3.526, 9.167, 16.241], [1.124, 0.518, 13.366]]}, "structure_after_r2SCAN": {"cell_angstrom": [10.5, 10.5, 29.0], "elements": "O O Si O O O O O O O Si O O O Si Si O O Si Si O O Si Si O O Si O Si Si O Si Si Si Si Si O Si Si O Si O Si O O O O O Si O O O O O O Si O O O O O O O Si O O Si O O O O O Hf O O Hf O O O O O Hf Hf Hf O Hf O O O O Hf O O O Hf O O Hf Hf O O O O O O O Hf O O O Hf Hf Hf O O O O O O O O Hf O O O Hf Hf Hf O Hf O Hf O O Hf O O O O Hf Hf Hf O O O B O Zr Zr O Zr O O O O Zr O O O Zr O B O O O Zr O", "tags": "01011101001011010000100101111100011100000000010100001111011111011111100021121221221111222221221111221121121221112112212122112112122221121122122111111111111111111111111", "positions_angstrom": [[8.918, 8.432, 8.264], [1.347, 8.63, 12.332], [9.775, 1.052, 7.03], [7.81, 10.071, 10.05], [9.82, 8.41, 10.667], [5.544, 0.611, 10.933], [4.837, 8.443, 7.862], [5.387, 3.372, 15.251], [6.283, 1.078, 8.478], [0.777, 1.049, 6.443], [6.824, 8.857, 17.19], [5.702, 6.305, 5.433], [0.886, 10.656, 10.852], [4.964, 6.662, 9.871], [7.134, 6.383, 6.306], [1.648, 10.218, 12.229], [3.78, 4.45, 5.178], [2.109, 9.531, 5.318], [1.842, 8.138, 6.159], [5.511, 2.351, 7.832], [0.133, 8.394, 18.142], [2.535, 3.349, 7.132], [4.111, 5.93, 5.829], [7.91, 3.855, 10.266], [6.579, 3.515, 7.609], [1.632, 10.399, 16.475], [0.53, 1.307, 9.806], [3.036, 4.899, 12.166], [5.465, 1.757, 15.488], [8.479, 8.595, 9.807], [4.159, 5.885, 7.453], [8.142, 3.76, 7.331], [2.794, 3.078, 8.701], [9.987, 3.262, 11.972], [1.872, 5.083, 11.016], [0.223, 7.621, 11.748], [8.94, 2.442, 6.731], [2.239, 0.499, 6.016], [9.228, 8.556, 6.673], [8.087, 7.658, 5.904], [5.133, 6.892, 8.296], [8.111, 5.044, 6.306], [3.501, 2.99, 5.868], [4.367, 2.756, 8.901], [4.866, 2.257, 6.358], [10.385, 2.509, 10.622], [2.849, 6.98, 5.51], [6.64, 4.824, 10.425], [3.508, 9.333, 8.191], [3.264, 0.193, 7.297], [6.653, 6.576, 7.848], [2.259, 8.384, 7.728], [7.446, 7.438, 10.265], [1.076, 6.448, 10.913], [0.957, 4.11, 12.184], [4.436, 9.961, 11.184], [0.204, 7.961, 6.216], [2.269, 4.346, 9.644], [7.507, 2.282, 10.438], [5.175, 8.761, 11.952], [6.08, 6.636, 12.316], [3.243, 10.501, 12.107], [8.663, 4.085, 8.842], [6.832, 0.865, 10.0], [3.67, 9.616, 9.767], [8.911, 4.342, 11.454], [6.316, 6.37, 10.751], [1.915, 1.818, 9.157], [9.445, 2.384, 13.143], [9.102, 10.183, 6.421], [2.8, 1.732, 5.085], [9.939, 0.973, 8.65], [10.376, 7.959, 23.671], [5.284, 10.277, 20.454], [7.774, 5.942, 15.099], [6.875, 2.712, 23.674], [1.509, 5.318, 20.535], [1.628, 4.005, 24.046], [3.376, 1.236, 22.284], [6.471, 4.861, 18.046], [10.374, 9.211, 22.088], [3.376, 2.71, 23.672], [5.27, 1.098, 18.917], [10.408, 9.414, 19.933], [1.385, 7.915, 20.261], [10.173, 9.55, 16.522], [8.626, 1.566, 24.098], [3.376, 6.487, 22.286], [6.877, 6.486, 22.286], [8.624, 9.255, 24.046], [8.626, 5.374, 22.573], [8.608, 0.019, 20.359], [10.376, 6.489, 22.282], [1.624, 1.564, 24.096], [1.982, 1.206, 18.54], [8.876, 7.945, 20.11], [1.295, 3.019, 19.167], [0.452, 3.655, 17.239], [3.376, 7.96, 23.673], [5.125, 1.564, 24.097], [10.485, 0.516, 18.56], [9.123, 3.108, 18.092], [10.375, 1.238, 22.285], [6.889, 2.234, 19.542], [8.75, 0.618, 16.708], [5.126, 6.814, 24.098], [4.84, 6.36, 18.469], [6.875, 9.21, 22.089], [10.375, 3.961, 22.091], [3.261, 7.834, 18.092], [6.922, 8.768, 20.065], [8.558, 1.303, 18.546], [6.877, 7.959, 23.673], [4.974, 7.751, 20.127], [8.171, 8.578, 16.395], [5.121, 4.005, 24.046], [8.622, 4.006, 24.048], [3.26, 5.138, 18.359], [6.876, 1.237, 22.286], [3.728, 2.203, 19.441], [8.628, 6.814, 24.098], [5.126, 0.124, 22.573], [6.81, 1.273, 14.692], [3.6, 10.333, 18.375], [3.375, 3.96, 22.088], [2.932, 4.041, 19.906], [7.018, 4.203, 19.857], [1.624, 0.125, 22.57], [5.168, 4.995, 20.306], [5.125, 5.375, 22.574], [5.125, 9.254, 24.046], [8.624, 0.125, 22.573], [6.875, 3.959, 22.09], [6.622, 7.651, 18.283], [3.228, 8.829, 19.957], [1.624, 9.255, 24.044], [5.738, 1.588, 17.089], [8.645, 5.252, 20.396], [3.376, 9.209, 22.089], [10.376, 2.71, 23.674], [10.374, 6.377, 19.88], [1.625, 5.375, 22.574], [1.624, 6.814, 24.098], [10.503, 2.294, 15.623], [6.974, 10.063, 18.387], [6.106, 8.004, 12.645], [1.77, 10.468, 20.342], [1.964, 1.65, 15.065], [6.274, 5.002, 15.998], [9.792, 7.032, 12.904], [8.637, 7.608, 14.464], [5.524, 9.17, 16.336], [1.185, 4.99, 15.915], [9.463, 9.884, 14.54], [10.446, 7.697, 15.652], [1.387, 6.737, 16.676], [7.034, 8.455, 13.495], [4.018, 0.93, 15.26], [4.981, 6.308, 16.444], [8.82, 1.221, 14.696], [2.161, 2.451, 16.954], [2.279, 4.039, 12.934], [2.653, 7.867, 15.542], [0.191, 5.58, 18.144], [2.495, 3.24, 13.919], [3.533, 9.293, 16.421], [1.243, 0.567, 13.525]]}, "run_times": ["melt and quench of 2 cells with the learned potential PET-MAD, 64 runs (167 atoms): 2,121 to 6,222 s each on 4 vCPUs (AMD EPYC, Intel Xeon).", "r²SCAN relaxation, 128 runs (167 atoms): 126 to 1,137 s each on 16 vCPUs (AMD EPYC, Intel Xeon).", "HSE06 single point, 4 runs (167 atoms): 639 to 1,405 s each on 16 vCPUs (AMD EPYC, Intel Xeon)."]}